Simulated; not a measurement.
{"formula": "ZnS2", "space_group": "Pa-3", "property": "relaxed structure and ground state", "method": {"name": "PBE+D3", "program": "dft", "in_general": "The crystal is relaxed with density functional theory in a plane-wave PAW code, using PBE+D3, with spin. That is PBE, a GGA functional, with the D3(BJ) correction for dispersion forces. DFT starts from a learned potential's guess (PET-MAD or PET-OMat) where that lies near the starting structure, and from the starting structure too where the guess goes far. A few collinear magnetic orders are tried wherever a moment survives, and the relaxation keeps the starting symmetry unless such an order lowers it. All this is at 0 K, for perfectly ordered crystals, without zero-point energy, spin–orbit coupling or a Hubbard U."}, "values": {"volume_Å3_per_atom": 17.21, "density_g_per_cm3": 4.16, "formation_energy_eV_per_atom": -0.453, "band_gap_eV": 1.4, "least_direct_gap_eV": 1.6, "magnetic_order": "none"}, "structure": {"cell": {"a": 5.911}, "sites": [["Zn", "4a", 0, 0, 0], ["S", "8c", 0.3985, 0.3985, 0.3985]], "relaxed_in": "PBE+D3", "starting_structure": "a calculated one from the Materials Project", "before_relaxation": {"space_group": "Pa-3", "cell": {"a": 5.945}, "sites": [["Zn", "4a", 0, 0, 0], ["S", "8c", 0.3998, 0.3998, 0.3998]]}}, "notes_on_the_results": {"notes": ["Relaxed ZnS₂: space group Pa-3, 12 atoms in the primitive cell, 17.21 Å³ per atom, 4.16 g/cm³", "Neighbours: Zn has 6 S at 2.50 Å [ZnS₆ octahedron, angles 87 to 93°]. S has 1 S at 2.08 Å and 3 Zn at 2.50 Å.", "Formation energy: −0.453 eV per atom, from hcp Zn (space group P6_3/mmc) and orthorhombic S₈ (space group Fddd).", "Magnetism: no moments survive from a start with parallel spins.", "Band gap (PBE+D3): 1.40 eV, indirect, from Γ to a point near k = (0.23, 0.23, 0.23). The least direct gap is 1.60 eV, at Γ. Here k is in the reciprocal axes of the conventional cell."]}, "run_times": {"this_calculation": ["PBE+D3 single point, 2 runs (12 atoms): 5 s (54 k-points, spin-polarised) and 5 s (250 k-points) on 4 vCPUs (AMD EPYC).", "PBE+D3 relaxation (12 atoms, 54 k-points, 5 steps): 4 s on 4 vCPUs (AMD EPYC).", "PBE+D3 single point with band energies, 2 runs (12 atoms, 54 k-points): 4 s (bands at 9 k-points) and 5 s (bands at 32 k-points) on 4 vCPUs (AMD EPYC).", "s-dftd3, D3 dispersion energies at several volumes (12 atoms): 2 s on 4 vCPUs (AMD EPYC).", "Together these used 1.7 vCPU-minutes."]}}